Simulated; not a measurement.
{"formula": "FeU2S5", "space_group": "C2/c", "property": "lattice thermal conductivity", "of": {"temperature_K": 300}, "method": {"name": "the phonons' Boltzmann equation with three-phonon, four-phonon and isotope scattering but none by spins, and wave-like tunnelling between branches, on forces from r²SCAN", "program": "The DFT code, phono3py 4.13 and FourPhonon 1.3, with our own scripts for the force constants", "known_error": "In our test of r²SCAN near 300 K on 44 crystals that are bonded in three dimensions, it lay typically 13% above single crystals' measured values and 50% above polycrystals', and one in ten was off by a factor of 2. None of those was a metal or a magnet, or held hydrogen."}, "notes": ["The crystal is taken as perfectly ordered, and any mixing of its elements on one kind of site, as in a solid solution, would usually lower the conductivity, and greatly if their masses differ widely.", "The conductivity is a mean over directions, for the perfect lattice as it is at 0 K, whether or not that survives to this temperature.", "The forces are those of the antiferromagnetic state that was calculated, at 0 K. Heat that the spins carry is left out, and so is their scattering of phonons. That scattering would lower the lattice's part, above all where the spins are disordered. In our test at 300 K, MnF₂, MnO and MnTe, and NiO and Fe₂O₃ with a U, came out at 0.7 to 1.4 times their measured conductivities, but Cr₂O₃ at 3.4 times.", "The strongest bonds set the cubic forces' share, which says little of a loosely held atom.", "The carriers' medians are weighted by the heat that each mode carries, and that of the free path needn't be the product of the other two. These medians follow whichever modes still carry the heat, so more scattering can raise them.", "Branches are counted from the lowest at each wavevector.", "The phonons' mesh has 486 wavevectors, and a listed mode's share of the heat is that of all its equivalent wavevectors together. The modes nearest Γ also stand for the longer waves that the mesh misses, so their shares, and those of the lowest frequencies, depend on the mesh.", "Tunnelling between branches is in the conductivity, and is left out of the shares of the heat and of the medians.", "An element's sites are numbered in the order in which the structure lists them.", "The heat capacity and the diffusivity too are the vibrations' alone.", "Wavevectors q are in the reciprocal axes of the conventional cell.", "The vibrations are calculated without spin–orbit coupling, which can shift them with such heavy atoms.", "The remaining notes are on the crystal's structure and ground state.", "A partly filled 5f shell has several states in r²SCAN, and a calculation can end in one that is up to 0.1 eV per atom above the lowest, with another gap and another ranking of the magnetic orders.", "The ground state's moments on uranium are the spins alone, without the orbital moments that spin–orbit coupling brings. The real moments on uranium, and their order, may be quite different, or they may vanish.", "r²SCAN puts the filled 5f levels of uranium too high and the empty ones too low, so the real gap may be much wider than r²SCAN's.", "With spin–orbit coupling a gap in r²SCAN is usually too narrow, so it needn't be nearer the real one than the gap without.", "r²SCAN can choose the wrong magnetic order, or give one to a crystal that really has none."], "structure": {"cell": {"a": 14.809, "b": 6.376, "c": 6.993, "beta": 97.69}, "sites": [["Fe", "4c", 0.25, 0.25, 0], ["U", "8f", 0.1062, 0.2202, 0.583], ["S", "4e", 0, 0.075, 0.25], ["S", "8f", 0.0918, 0.3796, 0.9307], ["S", "8f", 0.2193, 0.0758, 0.3112]], "relaxed_in": "r²SCAN", "starting_structure": "a calculated one from the Materials Project"}, "values": {"conductivity_W_per_m_K": 2.3, "conductivity_by_axis_W_per_m_K": {"a": 2.2, "b": 2.0, "c": 2.7}, "isotopically_pure_conductivity_W_per_m_K": 2.3, "conductivity_in_100_nm_grains_W_per_m_K": 1.6, "conductivity_by_axis_within_one_100_nm_grain_W_per_m_K": {"a": 1.6, "b": 1.4, "c": 1.9}, "frequency_below_which_heat_is_carried_in_100_nm_grains_cm-1": {"50%": 45, "90%": 132}, "percent_of_heat_by_the_lowest_three_branches_in_100_nm_grains": 69, "lattice_thermal_diffusivity_mm2_per_s": 1.2, "isochoric_heat_capacity_MJ_per_m3_K": 1.88, "heat_carriers": {"median_free_path_nm": 39, "median_speed_km_per_s": 2.2, "median_lifetime_ps": 13, "percent_of_heat_capacity_that_carries_half_the_heat": 0.58}, "frequency_below_which_heat_is_carried_cm-1": {"50%": 38, "90%": 93}, "percent_of_heat_by_frequency_cm-1": {"0 to 20": 12, "20 to 40": 43, "40 to 60": 24, "60 to 80": 10, "80 to 100": 3, "100 to 120": 2, "120 to 140": 1, "140 to 160": 0, "160 to 180": 1, "180 to 200": 1, "over 200": 4}, "percent_of_heat_by_branch": {"1": 27, "2": 26, "3": 26, "4": 4, "5": 2, "6": 1, "7 to 48": 14}, "modes_that_carry_the_most_heat": [{"branch": 3, "at": "q = (0, 1/9, 0)", "equivalent_wavevectors": 2, "frequency_cm-1": 22, "speed_km_per_s": 3.8, "lifetime_ps": 80, "percent_of_heat": 4.7}, {"branch": 3, "at": "q = (0, 0, 1/9)", "equivalent_wavevectors": 2, "frequency_cm-1": 24, "speed_km_per_s": 4.5, "lifetime_ps": 41, "percent_of_heat": 3.0}, {"branch": 2, "at": "q = (1/3, 0, 0)", "equivalent_wavevectors": 2, "frequency_cm-1": 20, "speed_km_per_s": 2.7, "lifetime_ps": 61, "percent_of_heat": 2.5}, {"branch": 3, "at": "q = (0, 1/9, 1/9)", "equivalent_wavevectors": 4, "frequency_cm-1": 35, "speed_km_per_s": 4.3, "lifetime_ps": 19, "percent_of_heat": 2.5}, {"branch": 2, "at": "q = (0, 0, 1/9)", "equivalent_wavevectors": 2, "frequency_cm-1": 15, "speed_km_per_s": 2.7, "lifetime_ps": 90, "percent_of_heat": 2.4}, {"branch": 1, "at": "q = (0, 1/9, 1/9)", "equivalent_wavevectors": 4, "frequency_cm-1": 15, "speed_km_per_s": 1.8, "lifetime_ps": 89, "percent_of_heat": 2.1}, {"branch": 3, "at": "q = (1/3, 0, 0)", "equivalent_wavevectors": 2, "frequency_cm-1": 33, "speed_km_per_s": 4.1, "lifetime_ps": 19, "percent_of_heat": 1.8}, {"branch": 3, "at": "q = (1/3, 1/9, 0)", "equivalent_wavevectors": 4, "frequency_cm-1": 40, "speed_km_per_s": 3.9, "lifetime_ps": 13, "percent_of_heat": 1.8}], "heat_capacity_weighted_anharmonic_linewidth_percent_of_frequency": 2.6, "cubic_forces_at_classical_thermal_displacements_percent_of_harmonic": 17, "four_phonon_percent_of_heat_carrying_phonons_scattering": 5, "tunnelling_percent_of_conductivity": 10}, "ground_state": {"method": "r²SCAN", "program": "dft", "energy_above_hull_meV_per_atom": 0, "magnetic_order": "antiferromagnetic"}, "notes_on_the_results": {"notes": ["The force constants were fitted to the forces in 86 randomly displaced supercells, with Born charges found by perturbation theory with PBEsol+U, on the crystal as relaxed in that, with a U of 3.5 eV on Fe and 4 eV on uranium.", "The conductivity would be 5% higher without four-phonon scattering, and unchanged in the relaxation-time approximation.", "Our own correction for the longest sound waves, which phono3py's mesh samples poorly, gives 14% of the conductivity.", "The grains' walls are taken to scatter every phonon. The conductivity in grains includes 0.23 W/(m K) of tunnelling, which was calculated again with the walls' scattering added to the modes' widths. The values by axis within one grain include tunnelling.", "Tunnelling isn't calculated again for the mean values without four-phonon scattering and with one isotope of each element, but is held at 0.23 W/(m K).", "By the fitted force constants, the lowest optical mode at Γ is 62 cm⁻¹, with 97% of its kinetic energy on U; and the lowest mode of the waves that double the cell, at the zone-boundary point q = (1, 0, 0), is 46 cm⁻¹, moving the atoms mostly along b, with 74% of its kinetic energy on U, 15% on S (12% on S3) and 11% on Fe. A mode can be low because its atoms are heavy, so these shares needn't show which atom is held most loosely.", "A separate calculation of its harmonic spectrum, by frozen waves, found no imaginary mode at its own wavevectors."]}, "run_times": {"this_property": ["Drawing of randomly displaced supercells: 2 s on 4 vCPUs (AMD EPYC).", "r²SCAN single point, 90 runs (spin-polarised): from 31 s (48 atoms, 6 k-points) to 3.1 min (80 atoms, 12 k-points) on 16 vCPUs, summing to 1.9 h.", "PBEsol+U single point, 4 runs (16 atoms, spin-polarised): from 23 s (18 k-points, light settings) to 2.2 min (36 k-points) on 4 vCPUs (AMD EPYC), summing to 4.4 min.", "PBEsol+U single point (16 atoms, 120 k-points, spin-polarised): 88 s on 16 vCPUs (AMD EPYC).", "PBEsol+U search for the lowest filling of the orbitals, 2 runs (16 atoms, 9 k-points, spin-polarised, light settings): 22 to 73 s each on 4 vCPUs (AMD EPYC).", "PBEsol+U relaxation (16 atoms, 36 k-points, spin-polarised, 8 steps): 2.9 min on 16 vCPUs (AMD EPYC).", "PBEsol+U single point with band energies, 3 runs (16 atoms, 120 k-points, spin-polarised): from 54 s (bands at 132 k-points) to 62 s (bands at 51 k-points) on 16 vCPUs (AMD EPYC), summing to 2.9 min.", "PBEsol+U DFPT permittivity and Born charges with their ground state (16 atoms, 90 k-points, 672-point k-mesh for the field's response in a reduced basis, spin-polarised): 12 min on 32 vCPUs (Intel Xeon).", "phono3py and FourPhonon, phonon Boltzmann transport with three-phonon scattering and randomly sampled four-phonon processes, after a fit of force constants to given forces (16 atoms, 486 three-phonon q-points): 6.2 min on 16 vCPUs (AMD EPYC).", "Together these used 40 vCPU-hours."]}}